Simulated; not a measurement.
{"formula": "Mg2AsN3", "space_group": "Cmc2_1", "property": "point defect", "of": {"defect": "As on Mg's site"}, "method": {"name": "r²SCAN supercell at one k-point, searched from several starting structures in PBEsol, corrected for its size, and set against HSE06's band edges", "program": "VASP 6.6.1, with our DFT code for the band edges and the permittivity, and pydefect 0.10.1 for the correction"}, "notes": ["Charges from +3 to −1 were calculated, in a supercell of 72 atoms whose images lie 9.9 Å apart. There, at one mean-value k-point, away from Γ, VASP relaxed 19 defect structures with PBEsol, and then, with r²SCAN, the best at each charge that the defect held. A relaxation stops, often at its first step in the second functional, once it is predicted to gain under 4 meV more in the first or 8 meV in the second, and that gain is counted. One that runs out of steps may have up to 50 meV left. The size correction (after Kumagai and Oba) uses a static permittivity of 7.6 to 10.5 by axis.", "The remaining notes are on the crystal's structure and ground state.", "The gap in r²SCAN is typically 20 to 30% too narrow, by our tests."], "caution": "Some of these results are doubtful; see the notes after them.", "values": {"host_band_gap_eV": 4.1, "stable_charges": [3, 1, 0, -1], "further_charges_may_be_stable": true, "transition_levels": [{"charges": "+3/+1", "above_valence_band_eV": 1.26, "below_conduction_band_eV": 2.84}, {"charges": "+1/0", "above_valence_band_eV": 3.1, "below_conduction_band_eV": 1.0}, {"charges": "0/-1", "above_valence_band_eV": 3.17, "below_conduction_band_eV": 0.93}], "formation_energy_with_fermi_level_at_valence_band_top_eV": {"+3": -1.16, "+2": 0.2, "+1": 1.37, "0": 4.47, "-1": 7.64}, "formation_energy_with_fermi_level_in_mid_gap_eV": 3.42, "growth_for_these_energies": {"chemical_potentials_from_elements_at_0_K_eV": {"As": -0.05, "Mg": -1.34}, "in_equilibrium_with": ["solid MgAs₄ from the Materials Project", "solid Mg₃AsN from the Materials Project"]}, "unpaired_electrons": {"+3": 0, "+1": 0, "0": 1, "-1": 0}, "capture_of_a_carrier": {"charge_before": 3, "captures": "electron", "zero_phonon_line_eV": 2.74, "relaxation_energy_eV": 1.26, "mean_phonon_energy_meV": 49, "huang_rhys_factor": 25.5, "classical_barrier_to_nonradiative_capture_eV": 0.43, "emission_peak_if_radiative_eV": 1.48, "emission_width_at_300_K_eV": 0.68}}, "structure": {"cell": {"a": 9.93, "b": 5.745, "c": 5.036}, "sites": [["Mg", "8b", 0.1661, 0.163, 0], ["As", "4a", 0, 0.3334, 0.5005], ["N", "4a", 0, 0.3675, 0.8674], ["N", "8b", 0.1494, 0.1884, 0.4138]], "relaxed_in": "r²SCAN", "starting_structure": "a calculated one, made by putting other elements into a structure from the Materials Project or the Crystallography Open Database and relaxing it with the learned potential PET-OMat"}, "ground_state": {"method": "r²SCAN", "program": "our DFT code", "energy_above_hull_meV_per_atom": 0, "magnetic_order": "none"}, "notes_on_the_results": {"notes": ["Aligned by the mean electrostatic potential, HSE06's valence-band top lies 0.63 eV below r²SCAN's, and its conduction-band bottom 0.19 eV above r²SCAN's, whose gap is 3.28 eV with the supercell's settings. Unless it is said below, a deep level stays put while those edges move, so its depth changes by that edge's shift.", "The level (+3/+1) takes more than one electron at once, but there the charge +2 lies 0.10 eV higher, so near that a negative U isn't shown.", "At a charge of +3, it has 4 N at 1.84 to 1.90 Å, where Mg had 4 N at 2.07 to 2.13 Å. At a charge of +1, it has 3 N at 1.93 to 1.99 Å, where Mg had 4 N at 2.07 to 2.13 Å (of which 1 N is now 2.71 Å away). At a charge of 0, with one unpaired electron and 47% of the atoms' spin on one As, it has 3 N at 2.02 to 2.27 Å, where Mg had 4 N at 2.07 to 2.13 Å (of which 1 N is now 2.83 Å away), and lies 0.3 Å off the site. At a charge of −1, it has 3 N at 2.04 to 2.44 Å, where Mg had 4 N at 2.07 to 2.13 Å (of which 1 N is now 3.15 Å away), and lies 0.6 Å off the site.", "By these energies the crystal can't form from N₂ at 1000 K and 1 bar (−1.03 eV for N), so the growth that needs the least of that gas is taken, whether or not it is the best.", "At a charge of +3 the defect can capture an electron from the conduction-band bottom, which frees 2.74 eV. The atoms then move, by 3.0 amu^½ Å in mass-weighted distance, and give 1.26 eV to phonons, so the emission peaks at 1.48 eV. Of that relaxation, 0.22 eV is the correction for the cell's size, mostly for the ions' polarisation beyond it. The motion and its forces are only those within the cell. By the forces that set off that motion, the phonons' mean energy is 49 meV, and so the Huang–Rhys factor is 26. That makes the band 0.59 eV wide at half its height in the cold, and 0.68 eV at 300 K. The two states' parabolas cross 0.43 eV up, which is the classical barrier to capture without light. Any error in HSE06's gap passes into these energies. This capture is at the level (+3/+2), 1.36 eV above the valence-band top and 2.74 eV below the conduction-band bottom. That isn't among the levels above, since the state at a charge of +2 misses being stable by 0.10 eV where it comes nearest. In that state, with one unpaired electron and 56% of the atoms' spin on one N and one As, it has 4 N at 1.92 to 2.29 Å, where Mg had 4 N at 2.07 to 2.13 Å. Stiff modes rule the phonons' mean energy, so the Huang–Rhys factor is a lower bound. In our tests in GaN, this method's emission peaks were 0.15 to 0.9 eV too low.", "With the Fermi level less than 0.39 eV above the valence-band top its energy is below zero, so it would form until it had pushed the Fermi level back.", "The size correction reaches 2.4 eV, so the energy at a charge of +3 is less sure. The charge 0 is stable by only 0.03 eV, which is within this method's error, so it may not be stable at all. Only the nearest neighbours are listed, so longer bonds may be left out. HSE06 often makes so wide a gap too narrow, by a few tenths of an eV or, in the widest, by over 2 eV, so levels may lie further from one edge or both than is given, and one just inside the true gap may be missed. The edges' error also passes into the formation energies of charged states, and of those with a shallow or localised carrier."], "on_the_method": {"known_error": "This sort of defect wasn't checked systematically, but donors' levels deeper than 0.1 eV were 0.4 eV from measured ones on average, and anion vacancies' 0.6 eV; formation energies were 0.5 eV off for Schottky and Frenkel pairs, nearly all in halides, and a like calculation of neutral oxygen vacancies was 0.8 eV off."}}, "run_times": {"this_property": ["Our DFT code, r²SCAN single point (12 atoms, 72 k-points): 6 s on 4 vCPUs (Intel Xeon 6975P-C).", "Our DFT code, HSE06 single point with band energies (12 atoms, 36 k-points, bands at 3 k-points): 38 s on 16 vCPUs (Intel Xeon).", "Our DFT code, r²SCAN single point with band energies (12 atoms, 126 k-points, bands at 4 k-points): 8 s on 4 vCPUs (AMD EPYC 9R14).", "Our DFT code, r²SCAN DFPT Γ-point phonons, permittivity and Born charges with their ground state (12 atoms, 72 k-points, further k-points of its own for the field's response): 28 s on 16 vCPUs (AMD EPYC).", "pydefect, finite-size charge corrections, 22 runs: 2 to 3 s each on 4 vCPUs (Intel Xeon), summing to 46 s.", "Its runs, timed or not, include those on the perfect crystal, and any on an element, but not those behind its hull of competing phases."]}}